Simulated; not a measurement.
{"formula": "RbOsV2O8", "space_group": "P-1", "property": "magnetic ground state among collinear orders", "method": {"name": "r²SCAN", "program": "dft", "known_error": "On insulators without a U in our tests, it told rightly whether a magnet has a net moment or is an antiferromagnet in 124 of 135, missed measured ordered moments by 0.4 μB on average, and gave an order to 9 of 22 that really have none. Its competing phases and elements may have used any of our builds. Put on one zero, their energies agreed within 0.13 meV per atom in nine of ten, but about one magnetic run in fifty ended in another state."}, "notes": ["The moments are spins alone, and a site's is that within a sphere whose radius is about 0.4 of its atom's shortest bond. That holds only a third to three quarters of a 4d or 5d ion's spin.", "A label such as O2 counts that element's sites, in the structure's order.", "The values with spin–orbit coupling rest on a further run, with no atom moved and the spins started along c. All the others leave it out.", "The crystal's structure is within 0.1 Å of space group C2/m.", "The magnetic orders were compared without spin–orbit coupling, which is strong on Os, and can change which is lowest."], "caution": "Some of these results are doubtful; see the notes after them.", "values": {"magnetic_order": "antiferromagnetic", "kind_of_order_is_decided_in_this_method": true, "net_moment_μB_per_formula_unit": 0.0, "site_moments_μB": {"Os": [1.21, -1.21], "V": [0.04, -0.04], "O2": [0.08, -0.08], "O1": [0.06, -0.06], "O3": [0.07, -0.07]}, "with_spin_orbit": {"sizes_of_spin_moments_μB": {"Os": 1.16}}, "without_it_on_the_same_k_points": {"sizes_of_spin_moments_μB": {"Os": 1.21}}, "list_of_orders": [{"order": "the ground state's order (spins opposed in half of the Os–Os pairs at 5.26 Å and all at 8.04 Å)", "energy_meV_per_magnetic_atom": -73}, {"order": "spins opposed in half of the Os–Os pairs at 5.26 Å and none at 8.04 Å", "energy_meV_per_magnetic_atom": -73}, {"order": "spins opposed in all of the Os–Os pairs at 5.26 Å and all at 8.04 Å", "energy_meV_per_magnetic_atom": -49}, {"order": "spins opposed in all of the Os–Os pairs at 5.26 Å and none at 8.04 Å", "energy_meV_per_magnetic_atom": -49}, {"order": "parallel spins", "energy_meV_per_magnetic_atom": 0}]}, "structure": {"cell": {"a": 5.257, "b": 5.269, "c": 8.04, "alpha": 86.67, "beta": 86.69, "gamma": 64.24}, "sites": [["Rb", "1a", 0, 0, 0], ["Os", "1b", 0, 0, 0.5], ["V", "2i", 0.3665, 0.3686, 0.3026], ["O", "2i", 0.2119, 0.2138, 0.4441], ["O", "2i", 0.2195, 0.7343, 0.3329], ["O", "2i", 0.2665, 0.7885, 0.6683], ["O", "2i", 0.3175, 0.3234, 0.1123]], "relaxed_in": "r²SCAN", "starting_structure": "a calculated one from the Alexandria database"}, "ground_state": {"method": "r²SCAN", "program": "dft", "energy_above_hull_meV_per_atom": 4}, "notes_on_the_results": {"notes": ["By their coarse meshes of k-points, the list's energies can be several meV off.", "The crystal's relaxation began in space group P-3m1 with 12 atoms in the primitive cell, and didn't keep that symmetry.", "Spins are opposed in half of the Os–Os pairs at 5.26 Å and in all at 5.60 Å. The spins form alternating (101) layers, 4.1 Å apart.", "This is the lowest state found from 16 collinear starts. The list's distances and energies, per Os, are from rougher runs with fewer k-points, on one structure close to the final one. With the two compared states relaxed and with the full k-points, this state lies 68 meV per Os below parallel spins. The list leaves out further states.", "Parallel spins end 161 meV per Os lower from a later start than from their first one, which may come from another structure, other moments or another filling of the orbitals.", "Without a U, the gap in r²SCAN of a compound with moments on an open d shell can be several times too narrow."]}}